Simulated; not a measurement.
{"material": "amorphous SiO₂/largely crystalline HfO₂ with an oxide layer of 75% Al and 25% Lu", "family": "dipole layers between amorphous silica and largely crystalline hafnia", "design": {"dopant": "Al", "codopant": "Lu", "share": 25}, "added_cations_1e14_per_cm2": {"Al": 5.44, "Lu": 1.81}, "method": "Learned potentials made this structure. NEP89 quenched the two films, and PET-MAD relaxed them, and then, with every mass set to 25 u, melted the middle of the stack at 5000 K, held it at 3200 K for 4.5 ps, cooled it to 1400 K in 9 ps and then to 100 K, and relaxed it. r²SCAN at 500 eV (PAW, Γ point, dipole correction) then relaxed it for up to 12 steps, towards 0.12 eV/Å. Atoms tagged 0 stayed where the potentials put them, and those tagged 2 moved as one body. The undoped stacks' and crystalline oxides' values were calculated beforehand in the DFT code, with the same PAW files. A threshold shift is the vacuum step of a blank, which is the same stack with a layer of HfO₂, less this stack's.", "check_against_measurements": "This method missed its check: for six elements, differences between mean shifts were 0.32 V off, where 0.25 was allowed and predicting no change gives 0.44. That supports a large change's direction, and not its size. The other quantities are unchecked. Measured with Al alone, in other stacks: +40 mV for each 10¹⁴/cm² (Suarez-Segovia et al., IEEE Electron Device Letters), and +0.12 V for 0.56 nm of its oxide (Zheng et al., IEEE Transactions on Electron Devices, 2022). No measured shift was compared for Lu.", "limits": "There is no silicon channel, gate metal or fixed charge, and the layer was put at the interface by hand. The potentials have no explicit long-range electrostatics. PET-MAD's energies favour large dipoles more than r²SCAN's do, so it probably exaggerates differences between layers. The slab's free faces can set its gap. The melt's height is fixed by an assumed volume for each oxide, which the added thickness mostly repeats.", "note": "This is one small glass. Its step scatters from glass to glass by 0.6 to 1.2 V, depending on the layer, so only the mean of many is a prediction. A state's shares are as the DFT code divides it among the atoms, and another division would give other shares.", "zero_of_the_shifts": "The blank only adds HfO₂ to HfO₂, which should shift nothing, yet its vacuum step lies 0.26 ± 0.05 V from that of the stack with no layer, for an unknown cause. So the zero of these shifts is unsure by about that much, and those from the blank were mostly more negative than the measured ones. This layer's mean shift is negative from the blank and positive from the stack with no layer, so the calculation doesn't show which way it moves a threshold.", "threshold_shift_of_all_cells_V": {"mean": -0.041, "standard_error": 0.077, "cells": 127, "mean_from_the_stack_with_no_layer": 0.223}, "r2SCAN": {"vacuum_step_hafnia_less_silica_eV": -1.064, "slab_gap_eV": 4.135, "highest_filled_state_shares": {"O": 0.94, "Si": 0.0, "Hf": 0.03, "Al": 0.01, "Lu": 0.02}, "lowest_empty_state_shares": {"O": 0.4, "Si": 0.0, "Hf": 0.6, "Al": 0.0, "Lu": 0.0}, "threshold_shift_V": 0.01, "largest_force_left_eV_per_angstrom": 0.093, "dopants": {"Al": {"effective_coordination_number": 4.09, "oxygen_bond_angstrom": 1.785, "share_of_its_oxygens_on_Si": 0.3, "share_of_its_oxygens_on_Hf": 0.7}, "Lu": {"effective_coordination_number": 5.9, "oxygen_bond_angstrom": 2.219, "share_of_its_oxygens_on_Si": 0.15, "share_of_its_oxygens_on_Hf": 0.85}}, "Si_O_Si_bridges": 42, "oxygens_on_one_Si": 11, "O_O_bonds": 0}, "structure_from_the_learned_potentials": {"cell_angstrom": [10.5, 10.5, 29.0], "elements": "O Si O O O Si Si Si Si O O Si O O Si O O Si O O O Si O O O O O Si Si Si O O O O O Si O Si O Si O O O Si Si O O O Si Si O O Si O Si O O O O O O Si O O Si O O O O O O Si Hf O O Hf O Hf O Hf O O Hf O Hf O O O O O Hf Hf Hf O O Hf O O O Hf O Hf O Hf O O O O Hf Hf Hf Hf O Hf O O O Hf O O O O O Hf O Hf O O O O Hf O O O O Hf O O O O O Hf O O Al O O O O O O O Al O Al Al Lu O Lu O Al O Al O", "tags": "00010110100001111010110111100011010001011100000110011110100001100101011122221121112222111111222122112222111122111222211221212211111221112122221111111111111111111111", "positions_angstrom": [[9.705, 2.914, 5.493], [5.353, 4.503, 6.904], [2.316, 9.972, 6.018], [5.897, 3.78, 10.844], [0.91, 6.389, 7.833], [7.0, 6.385, 14.662], [6.011, 0.134, 11.763], [0.956, 6.766, 6.234], [0.086, 6.33, 11.282], [6.154, 0.969, 8.099], [7.594, 1.298, 5.931], [10.492, 2.656, 8.643], [0.578, 3.699, 7.548], [9.66, 0.115, 9.866], [4.708, 2.68, 11.092], [1.216, 6.989, 10.303], [5.835, 9.596, 12.922], [9.18, 1.547, 6.27], [5.398, 10.139, 10.311], [6.654, 5.392, 6.524], [0.843, 4.643, 11.627], [2.274, 9.388, 14.624], [1.204, 1.643, 9.021], [1.816, 10.382, 13.387], [8.214, 8.502, 10.555], [5.301, 1.574, 12.112], [10.327, 6.943, 12.686], [7.882, 5.614, 7.53], [3.874, 9.891, 6.554], [2.011, 6.292, 9.019], [1.408, 8.052, 14.708], [6.598, 6.269, 10.26], [5.508, 2.968, 6.387], [2.898, 5.859, 12.629], [10.183, 0.298, 5.92], [0.75, 9.684, 6.483], [4.953, 0.424, 5.852], [7.991, 7.057, 9.859], [9.308, 1.839, 7.868], [2.589, 4.79, 11.492], [1.554, 10.206, 10.738], [3.378, 3.399, 11.704], [0.666, 5.363, 5.411], [6.073, 1.426, 6.534], [3.725, 6.947, 6.717], [9.153, 5.271, 6.685], [5.13, 4.514, 8.525], [2.62, 5.022, 9.867], [10.393, 3.192, 11.578], [10.303, 4.247, 6.226], [4.221, 5.457, 6.259], [9.942, 3.23, 10.034], [0.726, 0.131, 9.406], [9.927, 9.93, 12.297], [6.307, 4.765, 9.643], [3.804, 10.355, 8.118], [0.694, 1.853, 12.032], [2.442, 7.147, 5.781], [4.506, 8.368, 6.479], [0.769, 9.697, 8.116], [0.193, 8.203, 6.017], [8.812, 9.937, 11.064], [7.602, 0.394, 11.488], [7.91, 7.113, 8.18], [4.909, 0.551, 9.068], [5.536, 7.128, 14.454], [7.689, 4.542, 8.751], [4.308, 1.921, 9.716], [3.37, 6.848, 8.313], [9.219, 3.485, 12.556], [9.262, 6.143, 10.37], [0.877, 0.208, 12.141], [0.857, 6.492, 23.15], [0.848, 2.49, 21.582], [0.856, 5.015, 21.766], [4.355, 1.238, 23.163], [9.509, 3.573, 19.98], [2.636, 10.092, 17.853], [2.606, 5.341, 23.583], [0.649, 2.47, 19.515], [1.601, 1.246, 18.211], [6.058, 8.944, 19.949], [6.104, 3.901, 22.056], [6.106, 0.09, 23.589], [0.853, 1.235, 23.162], [7.852, 10.268, 21.768], [9.807, 6.036, 15.683], [4.261, 3.633, 18.544], [2.778, 3.266, 16.412], [8.186, 3.404, 17.698], [2.407, 4.826, 17.995], [6.006, 10.21, 17.788], [7.855, 6.491, 23.153], [4.351, 7.739, 21.575], [0.855, 10.27, 21.761], [9.434, 9.963, 17.6], [2.603, 2.532, 23.537], [7.85, 2.491, 21.577], [3.725, 8.715, 14.479], [9.928, 7.637, 14.626], [6.107, 7.781, 23.53], [7.854, 1.24, 23.161], [4.356, 10.266, 21.774], [2.605, 3.899, 22.061], [0.608, 6.048, 18.253], [5.974, 9.852, 15.881], [7.462, 2.669, 14.832], [5.718, 3.182, 16.533], [6.104, 9.153, 22.058], [9.604, 9.156, 22.047], [9.624, 4.976, 17.297], [3.662, 6.218, 14.54], [6.33, 3.672, 19.979], [4.355, 6.486, 23.158], [2.598, 7.784, 23.528], [9.597, 2.535, 23.539], [7.85, 7.741, 21.568], [0.978, 7.66, 19.401], [2.594, 9.036, 19.882], [9.606, 5.346, 23.58], [4.354, 5.015, 21.767], [0.634, 3.613, 17.75], [9.605, 7.786, 23.518], [4.362, 7.71, 19.487], [4.351, 2.487, 21.577], [2.603, 9.152, 22.053], [2.22, 3.714, 19.923], [9.556, 9.034, 15.931], [6.048, 1.208, 19.509], [7.62, 0.974, 17.535], [7.68, 7.6, 19.443], [9.606, 0.091, 23.578], [6.105, 5.34, 23.581], [2.822, 6.443, 19.289], [7.367, 5.004, 13.826], [7.939, 2.152, 19.41], [2.6, 0.089, 23.581], [4.236, 0.955, 17.658], [7.854, 5.018, 21.765], [0.857, 7.74, 21.564], [6.102, 2.532, 23.532], [9.603, 3.903, 22.062], [4.3, 8.867, 17.86], [9.594, 8.44, 19.827], [8.353, 2.162, 16.327], [3.086, 5.917, 16.417], [4.691, 4.606, 14.378], [9.745, 3.458, 15.512], [6.811, 5.552, 16.072], [8.314, 5.972, 18.472], [7.687, 8.918, 17.97], [9.768, 1.071, 16.421], [5.478, 8.981, 14.482], [7.928, 7.602, 14.286], [8.664, 3.78, 14.129], [4.935, 2.542, 19.793], [6.375, 4.757, 18.036], [9.583, 0.987, 19.355], [1.052, 2.111, 16.156], [5.869, 6.493, 19.14], [4.213, 2.604, 17.064], [2.183, 10.446, 15.884], [6.166, 3.95, 15.034], [0.857, 9.044, 17.954]]}, "structure_after_r2SCAN": {"cell_angstrom": [10.5, 10.5, 29.0], "elements": "O Si O O O Si Si Si Si O O Si O O Si O O Si O O O Si O O O O O Si Si Si O O O O O Si O Si O Si O O O Si Si O O O Si Si O O Si O Si O O O O O O Si O O Si O O O O O O Si Hf O O Hf O Hf O Hf O O Hf O Hf O O O O O Hf Hf Hf O O Hf O O O Hf O Hf O Hf O O O O Hf Hf Hf Hf O Hf O O O Hf O O O O O Hf O Hf O O O O Hf O O O O Hf O O O O O Hf O O Al O O O O O O O Al O Al Al Lu O Lu O Al O Al O", "tags": "00010110100001111010110111100011010001011100000110011110100001100101011122221121112222111111222122112222111122111222211221212211111221112122221111111111111111111111", "positions_angstrom": [[9.705, 2.914, 5.493], [5.353, 4.503, 6.904], [2.316, 9.972, 6.018], [5.879, 3.76, 10.835], [0.91, 6.389, 7.833], [6.818, 6.288, 14.509], [5.956, 0.118, 11.758], [0.956, 6.766, 6.234], [0.076, 6.325, 11.252], [6.154, 0.969, 8.099], [7.594, 1.298, 5.931], [10.492, 2.656, 8.643], [0.578, 3.699, 7.548], [9.622, 0.124, 9.844], [4.679, 2.675, 11.08], [1.22, 6.991, 10.294], [5.748, 9.566, 12.897], [9.18, 1.547, 6.27], [5.368, 10.122, 10.301], [6.654, 5.392, 6.524], [0.798, 4.628, 11.605], [2.111, 9.341, 14.579], [1.204, 1.643, 9.021], [1.737, 10.357, 13.345], [8.177, 8.504, 10.536], [5.246, 1.559, 12.103], [10.279, 6.937, 12.64], [7.882, 5.614, 7.53], [3.874, 9.891, 6.554], [2.011, 6.292, 9.019], [1.245, 8.007, 14.677], [6.593, 6.258, 10.257], [5.508, 2.968, 6.387], [2.801, 5.899, 12.553], [10.183, 0.298, 5.92], [0.75, 9.684, 6.483], [4.953, 0.424, 5.852], [7.98, 7.053, 9.853], [9.308, 1.839, 7.868], [2.544, 4.779, 11.464], [1.51, 10.198, 10.724], [3.347, 3.398, 11.684], [0.666, 5.363, 5.411], [6.073, 1.426, 6.534], [3.725, 6.947, 6.717], [9.153, 5.271, 6.685], [5.13, 4.514, 8.525], [2.576, 4.988, 9.834], [10.336, 3.193, 11.562], [10.303, 4.247, 6.226], [4.221, 5.457, 6.259], [9.914, 3.23, 10.014], [0.695, 0.136, 9.396], [9.862, 9.927, 12.267], [6.306, 4.753, 9.645], [3.804, 10.355, 8.118], [0.628, 1.848, 12.02], [2.442, 7.147, 5.781], [4.506, 8.368, 6.479], [0.769, 9.697, 8.116], [0.193, 8.203, 6.017], [8.758, 9.943, 11.036], [7.546, 0.387, 11.481], [7.91, 7.113, 8.18], [4.909, 0.551, 9.068], [5.379, 7.098, 14.431], [7.689, 4.542, 8.751], [4.291, 1.918, 9.701], [3.37, 6.848, 8.313], [9.134, 3.483, 12.502], [9.261, 6.143, 10.33], [0.807, 0.202, 12.109], [0.532, 6.428, 23.013], [0.524, 2.425, 21.445], [0.532, 4.951, 21.629], [4.03, 1.174, 23.026], [9.188, 3.53, 19.841], [2.332, 10.06, 17.798], [2.281, 5.277, 23.446], [0.328, 2.428, 19.387], [1.3, 1.211, 18.111], [5.734, 8.892, 19.805], [5.779, 3.837, 21.919], [5.782, 0.025, 23.452], [0.528, 1.17, 23.025], [7.528, 10.204, 21.631], [9.651, 5.981, 15.594], [3.96, 3.597, 18.409], [2.478, 3.222, 16.279], [7.88, 3.34, 17.576], [2.112, 4.779, 17.903], [5.703, 10.156, 17.74], [7.53, 6.426, 23.016], [4.026, 7.674, 21.438], [0.53, 10.206, 21.624], [9.129, 9.907, 17.492], [2.278, 2.467, 23.4], [7.525, 2.427, 21.44], [3.562, 8.668, 14.409], [9.754, 7.582, 14.558], [5.782, 7.716, 23.393], [7.529, 1.175, 23.024], [4.031, 10.202, 21.637], [2.28, 3.835, 21.924], [0.289, 5.986, 18.16], [5.712, 9.849, 15.824], [7.186, 2.584, 14.696], [5.418, 3.13, 16.397], [5.78, 9.088, 21.921], [9.279, 9.091, 21.91], [9.315, 4.918, 17.19], [3.47, 6.251, 14.511], [6.012, 3.619, 19.836], [4.03, 6.421, 23.021], [2.274, 7.719, 23.391], [9.272, 2.471, 23.402], [7.526, 7.676, 21.431], [0.656, 7.606, 19.271], [2.284, 8.986, 19.758], [9.281, 5.282, 23.443], [4.029, 4.95, 21.63], [0.335, 3.566, 17.63], [9.28, 7.722, 23.381], [4.042, 7.65, 19.347], [4.026, 2.423, 21.44], [2.278, 9.088, 21.916], [1.919, 3.658, 19.795], [9.286, 8.989, 15.814], [5.754, 1.147, 19.43], [7.315, 0.924, 17.439], [7.365, 7.54, 19.308], [9.281, 0.027, 23.441], [5.78, 5.275, 23.444], [2.497, 6.395, 19.19], [7.092, 4.901, 13.647], [7.633, 2.098, 19.291], [2.275, 0.025, 23.444], [3.937, 0.944, 17.626], [7.529, 4.954, 21.628], [0.532, 7.676, 21.427], [5.777, 2.468, 23.395], [9.278, 3.839, 21.925], [3.992, 8.831, 17.738], [9.271, 8.392, 19.694], [8.053, 2.098, 16.218], [2.902, 5.901, 16.384], [4.442, 4.609, 14.31], [9.437, 3.403, 15.419], [6.686, 5.435, 15.922], [7.998, 5.913, 18.356], [7.386, 8.862, 17.847], [9.472, 1.018, 16.329], [5.308, 8.943, 14.432], [7.792, 7.45, 14.077], [8.395, 3.696, 14.008], [4.619, 2.475, 19.65], [6.07, 4.701, 17.894], [9.281, 0.937, 19.242], [0.746, 2.076, 16.034], [5.546, 6.452, 18.962], [3.909, 2.561, 16.934], [1.954, 10.393, 15.822], [5.903, 3.878, 14.898], [0.551, 9.006, 17.848]]}, "run_times": ["melt and quench of 2 cells with the learned potential PET-MAD, 64 runs (164 atoms): 2,126 to 6,002 s each on 4 vCPUs (AMD EPYC, Intel Xeon).", "r²SCAN relaxation, 128 runs (164 atoms): 113 to 1,000 s each on 16 vCPUs (AMD EPYC, Intel Xeon).", "HSE06 single point, 4 runs (164 atoms): 379 to 558 s each on 16 vCPUs (AMD EPYC)."]}